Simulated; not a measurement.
{"layers_of": "EtCp", "formula": "C7H9", "series": "Only the coverage changes.", "abbreviations": {"EtCp": "ethylcyclopentadienyl, C7H9"}, "face": "Rh(211)", "about": "Part of a network of reactions for the thermal atomic layer deposition of Rh on itself. The slab was cut from the crystal at rev-vdW-DF2's lattice (a = 3.811 Å), and is 8.4 Å thick, with its lowest 50% of atoms held. It has (111) terraces three atoms wide, between (100) steps. In rev-vdW-DF2's tests of this slab with Cl, CO and an adatom, a finer k-mesh than the energies' moved an energy of adsorption by up to 0.02 eV (1.3%), a wider cell (where the site was the same) by 0.006 eV (0.4%), and more held layers by 0.03 eV (1.7%), where the percentages are of those energies' mean size. The clean slab has no moment in rev-vdW-DF2, but r²SCAN+rVV10 has a magnetic state that is 2 meV an atom lower, which isn't used.", "method": "Plane-wave PAW DFT in our DFT code. rev-vdW-DF2 made the structures and vibrations, from starts that learned potentials proposed, and r²SCAN+rVV10, optB88-vdW and RPBE are single points on those structures. optB88-vdW is close kin to rev-vdW-DF2, so their agreement shows little. RPBE has no dispersion, so it binds large fragments too weakly, to the slab and to each other. A star marks what is adsorbed. Energies are electronic, with no zero-point energy unless they say so. PET-MAD ran with D3 dispersion. The slab is Rh120, with its lowest 60 atoms held, in a cell of 1.78 nm² by 30 Å, with a dipole correction. Its k-mesh is 2×2 shifted for structures and 2×2 shifted for energies, which are extrapolated from a Gaussian smearing of 0.2 eV. Each energy had a search for lower electronic states. rev-vdW-DF2's also tested for a magnet, and the other methods have spin only where it found one. Each layer is the lowest that was found with every copy whole and touching the slab, and with no atom of the slab over about 1.8 Å from its site. It has to repeat with the cell, so an order that doesn't fit is missed. Copies may not come within bonding distance, of about 1.25 single bonds, except by metal, Si or B atoms, or as bare P. Nothing here tests a layer against breaking up, or against a compound of the film. The cell holds only a few copies, and some counts can't pack evenly in it. So where the binding jumps, and by how much, depends on the cell as well as on the ligand. ", "known_errors": ["Against 9 binding energies of H, O and small molecules on Ru, Rh and Ir, derived from measurements, the mean absolute error was 0.33 eV (29% of the mean size) in rev-vdW-DF2, 0.49 (43%) in r²SCAN+rVV10, 0.33 (29%) in optB88-vdW and 0.29 (25%) in RPBE. In rev-vdW-DF2, all of them were too strong. RPBE's error is mostly that of NH₃ and two alkanes, which it binds too weakly or not at all. In rev-vdW-DF2, 7 differences between them of over 0.2 eV (0.61 on average) were 25% off, and 100% had the right sign. So rev-vdW-DF2 missed our pass mark (0.2 eV and 25%, with differences under 50% off and 85% right in sign). Trends between faces are barely tested. No measured case had a halogen, a precursor or a large ligand, or was on Mo or a compound.", "Against the 7 densest layers seen in vacuum on Ru and Rh, the mean absolute error was 0.10 of a layer (17% of the mean size) in rev-vdW-DF2, 0.14 (23%) in r²SCAN+rVV10, 0.10 (17%) in optB88-vdW and 0.08 (14%) in RPBE. Ours end where one more molecule binds by under 30 kT, partly at assumed temperatures, and Cl's and Br's were 56% and 31% too dense in rev-vdW-DF2, though slow sticking may limit the measured ones. Against 2 measured falls of binding with coverage on Ru, the mean absolute error was 0.18 eV (41% of the mean size) in rev-vdW-DF2, 0.15 (34%) in r²SCAN+rVV10, 0.18 (40%) in optB88-vdW and 0.07 (16%) in RPBE. So rev-vdW-DF2 met our pass mark (20% in the layers, and 0.2 eV and 50% in the falls). No measured case was of a large ligand, or on Mo or a compound.", "For 42 random fragments and faces, a search twice as long from another seed differed by 0.010 eV a copy on average over 216 counts (4% of their mean change with coverage), and 0.24 at worst, where no atom of the slab had moved by over 0.8 Å. Where one had, it was 0.037 eV a copy on average over 69 counts (11% of their mean change with coverage), and 0.23 at worst.", "In 54 random cases with no spin in the narrower cells, VASP's r²SCAN+rVV10 gave the changes in a copy's mean energy with coverage within 0.011 eV of this program's on average (2.4% of their mean size), and 0.05 eV at worst."], "search": "At each count the learned potential PET-MAD began 48 to 96 relaxations, of ordered and random arrangements and of changes to the lowest. Another learned potential also ranked the lowest, with short anneals. DFT relaxed up to 5 of each count, and a lower one may exist.", "reaction": "7 CH4(g) → (EtCp)* + 9.5 H2(g)", "how_to_read": "A further copy's energy is the mean for those added since the row before. Structures have z from the clean slab's highest atom, and leave out H. Distances between copies leave out H.", "clean_face_in_rev-vdW-DF2": {"sides_Å": [[13.48, 0.0], [-2.7, 13.2]], "repeats_of_its_smallest_cell": 10, "work_function_eV": 5.14, "highest_atoms_Å": "Rh 2.42 10.12 -2.24; Rh 8.89 11.44 -2.24; Rh 2.96 7.48 -2.24; Rh 9.43 8.80 -2.24; Rh 3.50 4.84 -2.24; Rh 9.97 6.16 -2.24; Rh 4.04 2.20 -2.24; Rh 10.51 3.52 -2.24; Rh 1.88 12.76 -2.24; Rh 11.05 0.88 -2.24; Rh -2.16 10.57 -1.38; Rh 4.31 11.89 -1.38; Rh -1.62 7.93 -1.38; Rh 4.85 9.25 -1.38; Rh -1.08 5.28 -1.37; Rh 5.39 6.61 -1.38; Rh -0.54 2.64 -1.38; Rh 5.93 3.96 -1.38; Rh 0.00 0.00 -1.38; Rh 6.47 1.32 -1.38; Rh 0.26 9.68 -0.72; Rh 6.73 11.00 -0.72; Rh 0.80 7.04 -0.72; Rh 7.26 8.36 -0.72; Rh 1.33 4.40 -0.72; Rh 7.80 5.72 -0.72; Rh 1.87 1.76 -0.72; Rh 8.34 3.08 -0.72; Rh -0.28 12.32 -0.72; Rh 8.88 0.44 -0.72; Rh 2.10 11.43 0.00; Rh 8.56 12.75 0.00; Rh 2.64 8.79 0.00; Rh 9.10 10.11 0.00; Rh 3.18 6.15 0.00; Rh 9.64 7.47 0.00; Rh 3.71 3.51 0.00; Rh 10.18 4.83 0.00; Rh 4.25 0.87 0.00; Rh 10.72 2.19 0.00"}, "layers": [{"copies": 1, "per_nm²": 0.6, "each_further_copy_eV": {"rev-vdW-DF2": 4.42, "r²SCAN+rVV10": 5.0, "optB88-vdW": 4.47, "RPBE": 6.87, "range": "2.45 eV, 47% of their mean size (0.58 eV without RPBE)", "signs": "agree"}, "in_rev-vdW-DF2": {"copies_by_their_bonds": {"C to 1 Rh (×5)": 1}, "bonds_to_the_slab_Å": {"C–Rh": "2.17 to 2.20"}, "mean_bader_charge_e": -0.1, "work_function_eV": 4.58, "largest_move_of_a_slab_atom_Å": 0.14, "structure_Å": "C 10.85 6.75 2.88; C 11.32 5.30 2.88; C 10.44 4.32 2.16; C 10.75 2.88 2.14; C 9.54 2.16 1.87; C 8.46 3.12 1.58; C 9.04 4.46 1.85"}}, {"copies": 2, "per_nm²": 1.1, "each_further_copy_eV": {"rev-vdW-DF2": 4.46, "r²SCAN+rVV10": 5.07, "optB88-vdW": 4.47, "RPBE": 6.95, "range": "2.49 eV, 48% of their mean size (0.61 eV without RPBE)", "signs": "agree"}, "mean_of_all_copies_eV": {"rev-vdW-DF2": 4.44, "r²SCAN+rVV10": 5.03, "optB88-vdW": 4.47, "RPBE": 6.91}, "in_rev-vdW-DF2": {"copies_by_their_bonds": {"C to 1 Rh (×5)": 2}, "bonds_to_the_slab_Å": {"C–Rh": "2.16 to 2.21"}, "to_the_nearest_other_copy_Å": "4.13", "mean_bader_charge_e": -0.15, "work_function_eV": 4.28, "largest_move_of_a_slab_atom_Å": 0.13, "structure_Å": "C 4.62 11.92 2.62; C 3.13 11.89 2.96; C 2.32 10.90 2.18; C 0.92 11.03 1.85; C 0.34 9.70 1.56; C 1.42 8.73 1.85; C 2.63 9.46 2.15; C 12.71 5.31 2.62; C 11.22 5.29 2.96; C 10.40 4.29 2.18; C 9.01 4.43 1.85; C 8.43 3.10 1.56; C 9.51 2.13 1.85; C 10.71 2.85 2.15"}}, {"copies": 3, "per_nm²": 1.7, "each_further_copy_eV": {"rev-vdW-DF2": 4.68, "r²SCAN+rVV10": 5.23, "optB88-vdW": 4.69, "RPBE": 7.45, "range": "2.77 eV, 50% of their mean size (0.55 eV without RPBE)", "signs": "agree"}, "mean_of_all_copies_eV": {"rev-vdW-DF2": 4.52, "r²SCAN+rVV10": 5.1, "optB88-vdW": 4.54, "RPBE": 7.09}, "in_rev-vdW-DF2": {"copies_by_their_bonds": {"C to 1 Rh (×5)": 3}, "bonds_to_the_slab_Å": {"C–Rh": "2.10 to 2.28"}, "to_the_nearest_other_copy_Å": "3.46 to 3.68", "mean_bader_charge_e": -0.2, "work_function_eV": 3.95, "largest_move_of_a_slab_atom_Å": 0.2, "structure_Å": "C 4.48 5.41 2.94; C 4.93 3.95 2.87; C 3.99 3.01 2.16; C 4.25 1.56 2.13; C 3.01 0.89 1.85; C 1.96 1.89 1.58; C 2.60 3.20 1.86; C 9.98 11.93 2.86; C 10.17 10.43 3.06; C 9.33 9.52 2.20; C 9.59 8.07 2.17; C 8.37 7.39 1.84; C 7.32 8.40 1.55; C 7.94 9.71 1.86; C 4.54 10.85 2.70; C 3.60 9.68 2.98; C 2.35 9.66 2.14; C 1.55 8.49 1.90; C 0.18 8.93 1.56; C 0.16 10.36 1.60; C 1.51 10.84 1.94"}}, {"copies": 4, "per_nm²": 2.2, "each_further_copy_eV": {"rev-vdW-DF2": 4.76, "r²SCAN+rVV10": 5.37, "optB88-vdW": 4.76, "RPBE": 7.36, "range": "2.60 eV, 47% of their mean size (0.61 eV without RPBE)", "signs": "agree"}, "mean_of_all_copies_eV": {"rev-vdW-DF2": 4.58, "r²SCAN+rVV10": 5.17, "optB88-vdW": 4.6, "RPBE": 7.16}, "in_rev-vdW-DF2": {"copies_by_their_bonds": {"C to 1 Rh (×5)": 4}, "bonds_to_the_slab_Å": {"C–Rh": "2.10 to 2.28"}, "to_the_nearest_other_copy_Å": "3.44 to 3.47", "mean_bader_charge_e": -0.23, "work_function_eV": 3.75, "largest_move_of_a_slab_atom_Å": 0.21, "structure_Å": "C 4.35 5.41 2.97; C 4.69 3.93 3.06; C 3.87 3.00 2.20; C 4.15 1.56 2.16; C 2.95 0.85 1.83; C 1.88 1.84 1.54; C 2.48 3.16 1.84; C 9.83 11.99 2.95; C 10.12 10.50 3.07; C 9.29 9.58 2.20; C 9.57 8.13 2.16; C 8.35 7.45 1.84; C 7.30 8.44 1.55; C 7.91 9.76 1.85; C 11.51 3.19 4.41; C 11.75 3.02 2.91; C 10.46 3.02 2.12; C 9.63 1.87 1.90; C 8.27 2.33 1.57; C 8.27 3.76 1.61; C 9.63 4.22 1.94; C 4.52 10.90 2.71; C 3.60 9.70 2.98; C 2.35 9.67 2.14; C 1.55 8.50 1.90; C 0.18 8.92 1.56; C 0.15 10.36 1.60; C 1.50 10.85 1.94"}}, {"copies": 5, "per_nm²": 2.8, "each_further_copy_eV": {"rev-vdW-DF2": 6.47, "r²SCAN+rVV10": 7.11, "optB88-vdW": 6.49, "RPBE": 9.84, "range": "3.37 eV, 45% of their mean size (0.64 eV without RPBE)", "signs": "agree"}, "mean_of_all_copies_eV": {"rev-vdW-DF2": 4.96, "r²SCAN+rVV10": 5.55, "optB88-vdW": 4.98, "RPBE": 7.7}, "in_rev-vdW-DF2": {"copies_by_their_bonds": {"C to 1 Rh (×5)": 4, "C to 1 Rh (×4)": 1}, "bonds_to_the_slab_Å": {"C–Rh": "2.05 to 2.44"}, "to_the_nearest_other_copy_Å": "2.79 to 3.54", "mean_bader_charge_e": -0.25, "work_function_eV": 3.66, "largest_move_of_a_slab_atom_Å": 0.4, "structure_Å": "C -0.27 4.70 3.57; C -0.55 4.50 2.07; C -1.28 5.67 1.45; C -2.52 6.22 1.92; C -2.62 7.64 1.57; C -1.34 8.00 0.92; C -0.46 6.82 0.98; C 5.57 -0.72 3.00; C 5.37 0.79 3.07; C 4.28 1.36 2.20; C 3.03 0.74 1.86; C 2.01 1.78 1.58; C 2.68 3.06 1.88; C 4.06 2.81 2.16; C 9.51 13.10 4.41; C 9.76 13.13 2.89; C 8.89 12.15 2.15; C 9.22 10.73 2.12; C 8.03 9.97 1.86; C 6.92 10.92 1.60; C 7.48 12.26 1.86; C 7.27 5.07 4.00; C 7.84 5.49 2.63; C 8.51 4.34 1.93; C 9.77 3.71 2.23; C 9.73 2.29 1.88; C 8.37 2.04 1.38; C 7.64 3.28 1.37; C 1.86 8.84 4.57; C 1.47 8.85 3.08; C 2.54 8.22 2.23; C 3.80 8.87 1.95; C 4.79 7.87 1.74; C 4.22 6.57 1.98; C 2.81 6.76 2.21"}}, {"copies": 6, "per_nm²": 3.4, "each_further_copy_eV": {"rev-vdW-DF2": 7.35, "r²SCAN+rVV10": 8.0, "optB88-vdW": 7.28, "RPBE": 10.65, "range": "3.37 eV, 41% of their mean size (0.72 eV without RPBE)", "signs": "agree"}, "mean_of_all_copies_eV": {"rev-vdW-DF2": 5.36, "r²SCAN+rVV10": 5.96, "optB88-vdW": 5.36, "RPBE": 8.19}, "in_rev-vdW-DF2": {"copies_by_their_bonds": {"C to 1 Rh (×5)": 4, "C to 1 Rh (×3)": 2}, "bonds_to_the_slab_Å": {"C–Rh": "2.03 to 2.41"}, "to_the_nearest_other_copy_Å": "2.65 to 3.17", "mean_bader_charge_e": -0.27, "work_function_eV": 3.63, "largest_move_of_a_slab_atom_Å": 0.26, "structure_Å": "C 2.53 4.91 5.71; C 2.52 5.89 4.55; C 3.29 5.44 3.34; C 3.87 6.37 2.40; C 4.76 5.67 1.55; C 4.64 4.24 1.87; C 3.73 4.17 3.01; C 8.55 6.54 3.93; C 9.50 6.39 2.73; C 9.28 5.12 1.96; C 10.09 3.95 2.13; C 9.33 2.75 1.81; C 8.00 3.22 1.36; C 7.97 4.70 1.44; C 5.24 9.42 3.58; C 5.39 9.23 2.06; C 6.46 10.15 1.55; C 6.38 11.58 1.56; C 7.67 12.14 1.95; C 8.58 11.00 2.12; C 7.86 9.79 1.87; C 0.11 3.74 3.33; C 0.02 3.89 1.80; C -0.18 2.56 1.11; C 1.01 1.65 1.05; C 0.47 0.27 0.94; C -0.89 0.32 1.51; C -1.32 1.73 1.56; C -1.93 9.27 3.47; C -1.94 9.49 1.95; C -0.70 8.94 1.32; C 0.55 9.58 1.60; C 1.59 8.58 1.82; C 0.93 7.27 1.63; C -0.43 7.48 1.27; C 0.82 14.18 5.44; C 0.26 13.59 4.13; C 1.35 13.20 3.18; C 2.08 14.12 2.31; C 3.10 13.36 1.65; C 2.94 11.96 2.03; C 1.91 11.95 3.05"}}, {"copies": 7, "per_nm²": 3.9, "each_further_copy_eV": {"rev-vdW-DF2": 8.85, "r²SCAN+rVV10": 9.68, "optB88-vdW": 8.73, "RPBE": 11.27, "range": "2.54 eV, 26% of their mean size (0.95 eV without RPBE)", "signs": "agree"}, "mean_of_all_copies_eV": {"rev-vdW-DF2": 5.86, "r²SCAN+rVV10": 6.49, "optB88-vdW": 5.84, "RPBE": 8.63}, "in_rev-vdW-DF2": {"copies_by_their_bonds": {"C to 1 Rh (×5)": 3, "C to 1 Rh (×4); C to 2 Rh; H to 1 Rh": 1, "C to 1 Rh": 1, "C to 1 Rh (×4)": 1, "C to 1 Rh (×2)": 1}, "bonds_to_the_slab_Å": {"C–Rh": "2.03 to 2.28", "H–Rh": "1.77"}, "to_the_nearest_other_copy_Å": "2.76 to 3.21", "mean_bader_charge_e": -0.27, "work_function_eV": 3.81, "largest_move_of_a_slab_atom_Å": 0.42, "structure_Å": "C 5.39 4.69 4.40; C 4.38 3.91 3.54; C 4.29 4.54 2.16; C 3.61 5.83 2.11; C 4.48 6.78 1.48; C 5.63 6.08 0.89; C 5.43 4.64 1.28; C 9.00 10.85 4.65; C 9.60 10.86 3.23; C 8.53 10.75 2.18; C 7.82 9.55 1.82; C 6.46 9.92 1.38; C 6.34 11.34 1.46; C 7.63 11.89 1.91; C 1.63 1.37 4.11; C 2.04 2.02 2.78; C 1.67 1.17 1.60; C 2.03 -0.27 1.56; C 0.92 -1.00 1.04; C -0.15 -0.04 0.68; C 0.39 1.30 0.99; C -1.49 8.31 5.18; C -0.61 9.52 4.83; C 0.61 9.18 4.03; C 0.88 9.58 2.74; C 2.19 9.09 2.32; C 2.70 8.39 3.50; C 1.76 8.43 4.50; C -0.07 5.12 3.74; C -0.36 4.81 2.26; C -1.15 5.91 1.60; C -2.47 6.38 1.92; C -2.60 7.78 1.50; C -1.33 8.16 0.86; C -0.38 7.05 1.07; C 10.98 2.07 4.73; C 11.38 1.79 3.27; C 10.40 2.37 2.27; C 9.23 1.77 1.69; C 8.23 2.81 1.40; C 8.80 4.08 1.87; C 10.12 3.80 2.34; C 8.09 -1.52 5.37; C 7.94 -0.20 4.61; C 6.86 -0.22 3.57; C 6.28 -1.36 3.02; C 5.20 -0.98 2.15; C 5.16 0.49 2.18; C 6.20 0.91 3.04"}}, {"copies": 8, "per_nm²": 4.5, "each_further_copy_eV": {"rev-vdW-DF2": 8.98, "r²SCAN+rVV10": 9.82, "optB88-vdW": 8.71, "RPBE": 11.0, "range": "2.29 eV, 24% of their mean size (1.11 eV without RPBE)", "signs": "agree"}, "mean_of_all_copies_eV": {"rev-vdW-DF2": 6.25, "r²SCAN+rVV10": 6.91, "optB88-vdW": 6.2, "RPBE": 8.93}, "in_rev-vdW-DF2": {"copies_by_their_bonds": {"C to 1 Rh": 3, "C to 1 Rh (×5)": 2, "C to 1 Rh (×4); C to 2 Rh; H to 1 Rh": 2, "C to 1 Rh; H to 1 Rh": 1}, "bonds_to_the_slab_Å": {"C–Rh": "2.10 to 2.37", "H–Rh": "1.81 to 2.01"}, "to_the_nearest_other_copy_Å": "2.94 to 3.19", "mean_bader_charge_e": -0.24, "work_function_eV": 4.03, "largest_move_of_a_slab_atom_Å": 0.25, "structure_Å": "C 6.23 1.86 3.47; C 6.18 2.07 1.95; C 7.56 2.05 1.37; C 8.36 3.21 1.60; C 9.71 2.78 1.98; C 9.74 1.36 1.89; C 8.44 0.86 1.42; C 7.20 13.49 5.88; C 8.72 13.54 5.76; C 9.26 12.99 4.47; C 10.65 13.04 4.07; C 10.77 12.49 2.82; C 9.45 12.09 2.33; C 8.56 12.38 3.46; C 2.71 6.54 6.04; C 4.15 6.69 5.53; C 4.37 6.20 4.14; C 5.68 5.94 3.57; C 5.54 5.44 2.30; C 4.10 5.34 1.98; C 3.43 5.85 3.21; C 1.76 2.71 4.15; C 2.34 2.04 2.89; C 1.60 2.47 1.65; C 0.50 1.75 1.10; C -0.57 2.69 0.71; C -0.03 4.04 0.98; C 1.30 3.90 1.48; C 7.19 9.04 4.12; C 7.94 8.79 2.80; C 7.08 9.20 1.63; C 5.99 8.39 1.15; C 4.87 9.28 0.74; C 5.36 10.65 0.96; C 6.69 10.60 1.46; C 8.65 5.54 6.57; C 8.66 4.59 5.36; C 9.51 5.08 4.24; C 9.12 5.66 3.05; C 10.29 5.95 2.21; C 11.44 5.58 3.07; C 10.96 5.04 4.24; C 2.27 10.92 6.69; C 2.15 10.11 5.40; C 2.15 10.96 4.17; C 1.12 11.93 3.84; C 1.49 12.57 2.68; C 2.72 11.99 2.18; C 3.11 10.99 3.18; C -1.87 9.31 3.40; C -1.80 9.56 1.89; C -0.58 8.97 1.27; C 0.71 9.46 1.67; C 1.62 8.35 1.88; C 0.86 7.13 1.55; C -0.44 7.51 1.12"}}], "denser_layers": "The search stopped once further copies bound over 3.5 eV more weakly than a lone one on PET-MAD. Beyond 6 in the cell further copies bind over 3.5 eV more weakly than a lone one in rev-vdW-DF2, so those rows are forced packings. A real layer may saturate well before that.", "lower_structures": ["In rev-vdW-DF2, with 8 in the cell, a start in which a copy rose out of contact with the slab ended 1.08 eV a cell lower, so that layer is at best metastable."], "whether_the_methods_agree_on_further_copies": {"margin_eV": 0.05, "on_each_member's_sign": {"agree": 8, "disagree": 0}, "on_each_pair's_order": {"agree": 25, "disagree": 2, "too_close_to_tell": 1}}, "run_times": ["a search for a fragment's layers with the learned potential PET-MAD (280 atoms): 9,642 s on 16 vCPUs (AMD EPYC).", "anneals by molecular dynamics, and relaxations with a learned potential, and not DFT, 8 runs (136 to 248 atoms): 95 to 184 s each on one shared H100.", "relaxations with a learned potential, and not DFT, 8 runs (136 to 248 atoms): 2 to 6 s each on one shared H100.", "rev-vdW-DF2 relaxation of a slab in our DFT code, 35 runs (120 to 248 atoms): 124 to 2,502 s each on 16 vCPUs (AMD EPYC).", "rev-vdW-DF2 single point on a slab in our DFT code, with a search for lower electronic states, 10 runs (120 to 248 atoms): 100 to 1,113 s each on 16 vCPUs (AMD EPYC).", "r²SCAN+rVV10 single point on a slab in our DFT code, with a search for lower electronic states, 9 runs (120 to 248 atoms): 256 to 445 s each on 16 vCPUs (AMD EPYC).", "optB88-vdW single point on a slab in our DFT code, with a search for lower electronic states, 9 runs (120 to 248 atoms): 78 to 324 s each on 16 vCPUs (AMD EPYC, Intel Xeon).", "RPBE single point on a slab in our DFT code, with a search for lower electronic states, 9 runs (120 to 248 atoms): 68 to 209 s each on 16 vCPUs (AMD EPYC, Intel Xeon)."]}